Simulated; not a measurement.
{"molecule": "SiH3(dmae)", "what": "How (2-dimethylaminoethoxy)silane ionises, takes up an electron and breaks into ions, in the gas", "formula": "C4H13NOSi", "ligands": {"dmae": "2-dimethylaminoethoxo"}, "about": "Each species is calculated as one molecule in vacuum, in its lowest form found. Molecules are chosen to fill series, and some have never been made.", "series": ["The ions of Si(dmae)X3, in the gas", "The ions of SiH3X, in the gas", "Ions by the loss of X from Si(dmae)X3, in the gas", "Ions by the loss of H from SiH3X, in the gas", "Ions by the loss of dmae from Si(dmae)X3, in the gas", "Ions by the loss of X from SiH3X, in the gas"], "method": {"program": "PySCF 2.15.1, with density fitting. Our own code converges most of its orbitals, by direct minimisation, moves the atoms, and does some of its sums in a faster order.", "structures": "Relaxed in ωB97X-D3(BJ) and def2-TZVP (def2-SVP on C and H past 12 atoms), with core potentials beyond Kr, and with diffuse s and p functions for an anion. Differences of its forces gave the harmonic vibrations. Hirshfeld's charges and spins rest on spherical, spin-restricted Hartree–Fock atoms in their ground configurations, with fractional fillings.", "search": "A neutral's shapes, conformers and spins were searched with the learned potential OrbMol-v2, and then with DFT. Each ion was relaxed in its likely spins, first in def2-SVP, from the neutral's structure, from forms that the potential proposed and, with up to 8 atoms, from stretched and bent ones. It's the lowest form that any start reached, even if its bonds changed. Other isomers weren't searched for, and may lie lower. dmae⁺ was also given a start with a hydrogen moved on to its N. For SiH3(dmae)⁺ and dmae⁺, a low form with other bonds that the search had passed over was then tried in ωB97M-V. Whatever its spin, such a further form is given only if, with the shared terms, it's over 0.05 eV below the first in ωB97M-V, and below it in another functional too.", "energies": "Differences of single points on those structures, with all electrons and scalar relativity (X2C), in x2c-TZVPPall with diffuse s, p and d functions (on H, x2c-TZVPall with a diffuse s). Each electronic state is the lowest found in ωB97X-D3(BJ), and the other methods start from it. Open shells are unrestricted, and so is a singlet where that was found to lower it. The main method is ωB97M-V, whose VV10 term is added after convergence, and B2GP-PLYP is a double hybrid. Each species has the spin that is lowest in ωB97M-V, unless all three other functionals put another lower. PBE0, and r²SCAN more so, tend to spread a hole or an extra electron too widely, which makes such ions too stable. An anion counts only if it holds its electron, in ωB97M-V and at its own structure, since the energy of one that doesn't depends on the basis.", "CCSD(T)": "On BHandHLYP's determinant of the same state, in x2c-QZVPPall with diffuse s to f functions (on H, x2c-TZVPPall with diffuse s and p). The empty orbitals are cut to the natural ones with fillings over about 10⁻⁴, and MP2 adds the rest. The valence is correlated, with the outer core of groups 1 to 12 and the filled d shell of groups 13 and 14. It isn't extrapolated to a complete basis.", "shared_terms": "Every method's value includes the same spin–orbit shift, from two-component X2C with Boettger's screening, in a split-valence basis, with 30% exact and 70% non-collinear Slater exchange, whose spin part is scaled where a transition metal's spin would otherwise change. In tests that scaling itself lowered a state by up to 0.14 eV (2% of an ionisation energy), and which states had it isn't recorded. The shift can also miss much of a degenerate level's lowering, which matters most in small radicals of heavy metals. Adiabatic values and thresholds are for 0 K, with the same unscaled zero-point energies. Vertical ones have none. An affinity is positive where the anion lies below the neutral.", "neutrals_whose_search_was_refined_in_PBE0-D3(BJ)_in_dft": ["SiH3(dmae)", "SiH3", "dmae"]}, "checks_against_measurements": ["On 58 measured vertical ionisation energies of main-group molecules (all closed-shell, and mostly halides, hydrides and organics), ωB97M-V is off by a mean of 0.14 eV (1.3%), which passes the limit of 3% that was set beforehand, as do its trends. It had no case like this one, so this counts as unchecked.", "On 34 measured adiabatic ionisation energies of main-group molecules (mostly small hydrides, halides and alkyls, and none of Ga, In, Sn or Zn), ωB97M-V is off by a mean of 0.16 eV (1.6%), which passes the limit of 3% that was set beforehand, as do its trends. It had no case like this one, so this counts as unchecked.", "On 16 measured thresholds of dissociative ionisation (of halomethanes, three hydrides and three carbonyls), ωB97M-V is off by a mean of 0.25 eV (2.1%), which passes the limit of 3% that was set beforehand, as do its trends. It had no case like this one, so this counts as unchecked.", "Vertical affinities and the other thresholds have no check of their own."], "check_of_the_search": "120 of these molecules, of up to 25 atoms, were drawn at random and calculated again from other starts, with twice the search. Of 63 main-group ones, 59 kept their ionisation energies and adiabatic affinity within 0.05 eV (about 0.5% of an ionisation energy), and in 1 a value changed by over 0.2 eV or only one search found the ion. Of 57 with a transition metal, 54 kept their ionisation energies and adiabatic affinity within 0.05 eV (about 0.5% of an ionisation energy), and in none a value changed by over 0.2 eV or only one search found the ion.", "check_in_a_second_code": "Psi4 1.11 repeated ωB97M-V's single points for 56 small molecules drawn at random, from its own first guess and with no search for the electronic state. Of 99 adiabatic ionisation energies and affinities, 88 agree within 0.02 eV (about 0.2% of an ionisation energy, or 1% of an affinity), and 9 differ by over 0.1 eV. In 8 of those Psi4's total energies are the higher, as they would be if it stopped in a higher state. The median difference is 0.3 meV. ", "ionisation": {"vertical_ionisation_energy": {"eV": {"ωB97M-V": 8.76, "PBE0-D3(BJ)": 8.49, "r²SCAN-D4": 8.3, "B2GP-PLYP-D3(BJ)": 8.75, "CCSD(T)": 8.85}, "agreement": "They agree on its sign, and span 0.55 eV (6% of ωB97M-V's).", "of_which_eV": {"spin–orbit": 0.0}}, "adiabatic_ionisation_energy": {"the_ion_is": "rearranged", "eV": {"ωB97M-V": 7.62, "PBE0-D3(BJ)": 7.43, "r²SCAN-D4": 7.44, "B2GP-PLYP-D3(BJ)": 7.5, "CCSD(T)": 7.59}, "agreement": "They agree on its sign, and span 0.19 eV (2% of ωB97M-V's).", "of_which_eV": {"zero-point": 0.12, "spin–orbit": 0.0}}, "the_ion's_relaxation_from_the_neutral's_structure_in_ωB97M-V_eV": -1.25, "the_orbital_that_is_emptied_in_ωB97M-V": {"percent_on": {"N 2p": 58, "H 1s": 28, "C 2p": 6}, "rms_radius_Å": 1.9, "without_that_electron_it_is_a": "doublet"}, "notes": ["SiH3(dmae)⁺ has 1 stretched or broken Si–H bond (3.60 Å) and 1 new N–H contact at a bonding distance (1.03 Å).", "A spectrum is unlikely to show the adiabatic value, since that form is so unlike the neutral, and a barrier may lie between them.", "In the search's def2-SVP, the lowest form with the neutral's bonds is a doublet 0.2 eV higher, which may not be a minimum."]}, "attachment": {"notes": ["At the neutral's structure, SiH3(dmae)⁻ isn't bound in these calculations, so no vertical affinity is given.", "No form of SiH3(dmae)⁻ was found that holds its electron and lies less than 1 eV above SiH3(dmae), in ωB97X-D3(BJ) and without zero-point energy.", "With its dipole of 3.5 D in ωB97M-V, the neutral may hold an electron very weakly at its own structure, farther out than these bases reach."]}, "breaking": {"a_threshold_is": "The least energy that an electron has to bring, for two parts at rest in their lowest forms. An ion can appear later than that, since no barrier or rate of breaking is calculated, and attachment happens only at the molecule's resonances, which aren't calculated either. A negative threshold means that the step gives out energy. To break a bond into neutrals or an ion pair, an electron usually has to excite the molecule first, which can take several eV more than the energy given. Only the breaks that are listed were calculated, and another, such as one within a ligand or the loss of H2 or HX, may need less.", "breaks": [{"parts": [{"species": "SiH2(dmae)", "name": "(2-dimethylaminoethoxo)dihydridosilicon", "spins": {"SiH2(dmae)": "doublet", "SiH2(dmae)⁺": "singlet", "SiH2(dmae)⁻": "singlet"}, "in_ωB97M-V_eV": {"adiabatic ionisation energy, to SiH2(dmae)⁺ (rearranged)": 4.32, "adiabatic electron affinity": 1.24}, "notes": ["SiH2(dmae)⁺ has 1 new Si–N contact at a bonding distance (1.87 Å)."]}, {"species": "H", "name": "hydrogen atom", "spins": {"H": "doublet", "H⁺": "singlet", "H⁻": "singlet"}, "in_ωB97M-V_eV": {"adiabatic ionisation energy": 13.45, "adiabatic electron affinity": 0.76}}], "thresholds": [{"bond dissociation energy at 0 K": "SiH3(dmae) → SiH2(dmae) + H", "eV": {"ωB97M-V": 3.87, "PBE0-D3(BJ)": 3.61, "r²SCAN-D4": 3.6, "B2GP-PLYP-D3(BJ)": 3.75, "CCSD(T)": 3.86}, "agreement": "They agree on its sign, and span 0.27 eV (7% of ωB97M-V's).", "of_which_eV": {"zero-point": -0.27, "spin–orbit": 0.0}}, {"dissociative ionisation": "e⁻ + SiH3(dmae) → SiH2(dmae)⁺ (rearranged) + H + 2 e⁻", "eV": {"ωB97M-V": 8.19, "PBE0-D3(BJ)": 8.13, "r²SCAN-D4": 8.21, "B2GP-PLYP-D3(BJ)": 8.08, "CCSD(T)": 8.19}, "agreement": "They agree on its sign, and span 0.13 eV (2% of ωB97M-V's).", "of_which_eV": {"zero-point": -0.16, "spin–orbit": 0.0}, "dissociation_energy_of_SiH3(dmae)⁺_into_these_in_ωB97M-V_eV": 0.56}, {"dissociative ionisation": "e⁻ + SiH3(dmae) → SiH2(dmae) + H⁺ + 2 e⁻", "eV": {"ωB97M-V": 17.32, "PBE0-D3(BJ)": 17.24, "r²SCAN-D4": 17.21, "B2GP-PLYP-D3(BJ)": 17.33, "CCSD(T)": 17.46}, "agreement": "They agree on its sign, and span 0.25 eV (1% of ωB97M-V's).", "of_which_eV": {"zero-point": -0.27, "spin–orbit": 0.0}, "dissociation_energy_of_SiH3(dmae)⁺_into_these_in_ωB97M-V_eV": 9.69}, {"dissociative attachment": "e⁻ + SiH3(dmae) → SiH2(dmae)⁻ + H", "eV": {"ωB97M-V": 2.62, "PBE0-D3(BJ)": 2.58, "r²SCAN-D4": 2.61, "B2GP-PLYP-D3(BJ)": 2.72, "CCSD(T)": 2.67}, "agreement": "They agree on its sign, and span 0.14 eV (5% of ωB97M-V's).", "of_which_eV": {"zero-point": -0.36, "spin–orbit": 0.0}}, {"dissociative attachment": "e⁻ + SiH3(dmae) → SiH2(dmae) + H⁻", "eV": {"ωB97M-V": 3.1, "PBE0-D3(BJ)": 3.02, "r²SCAN-D4": 2.92, "B2GP-PLYP-D3(BJ)": 3.24, "CCSD(T)": 3.13}, "agreement": "They agree on its sign, and span 0.32 eV (10% of ωB97M-V's).", "of_which_eV": {"zero-point": -0.27, "spin–orbit": 0.0}}, {"ion pair": "e⁻ + SiH3(dmae) → SiH2(dmae)⁺ (rearranged) + H⁻ + e⁻", "eV": {"ωB97M-V": 7.43, "PBE0-D3(BJ)": 7.55, "r²SCAN-D4": 7.53, "B2GP-PLYP-D3(BJ)": 7.58, "CCSD(T)": 7.47}, "agreement": "They agree on its sign, and span 0.15 eV (2% of ωB97M-V's).", "of_which_eV": {"zero-point": -0.16, "spin–orbit": 0.0}}]}, {"parts": [{"species": "SiH3", "name": "silyl radical", "spins": {"SiH3": "doublet", "SiH3⁺": "singlet", "SiH3⁻": "singlet"}, "in_ωB97M-V_eV": {"adiabatic ionisation energy": 7.97, "adiabatic electron affinity": 1.45}}, {"species": "dmae", "name": "2-dimethylaminoethoxyl radical", "spins": {"dmae": "doublet", "dmae⁺": "singlet", "dmae⁻": "singlet"}, "in_ωB97M-V_eV": {"adiabatic ionisation energy, to dmae⁺ (rearranged)": 4.69, "adiabatic electron affinity": 1.74}, "notes": ["dmae⁺ has 1 stretched or broken C–H bond (2.31 Å) and 1 new N–H contact at a bonding distance (1.03 Å).", "In the search's def2-SVP, the lowest form with the neutral's bonds is a triplet 3.1 eV higher, which may not be a minimum."]}], "thresholds": [{"bond dissociation energy at 0 K": "SiH3(dmae) → SiH3 + dmae", "eV": {"ωB97M-V": 4.75, "PBE0-D3(BJ)": 4.39, "r²SCAN-D4": 4.18, "B2GP-PLYP-D3(BJ)": 4.79, "CCSD(T)": 4.79}, "agreement": "They agree on its sign, and span 0.61 eV (13% of ωB97M-V's).", "of_which_eV": {"zero-point": -0.26, "spin–orbit": 0.0}}, {"dissociative ionisation": "e⁻ + SiH3(dmae) → SiH3⁺ + dmae + 2 e⁻", "eV": {"ωB97M-V": 12.72, "PBE0-D3(BJ)": 12.61, "r²SCAN-D4": 12.52, "B2GP-PLYP-D3(BJ)": 12.8, "CCSD(T)": 12.89}, "agreement": "They agree on its sign, and span 0.37 eV (3% of ωB97M-V's).", "of_which_eV": {"zero-point": -0.24, "spin–orbit": 0.0}, "dissociation_energy_of_SiH3(dmae)⁺_into_these_in_ωB97M-V_eV": 5.1}, {"dissociative ionisation": "e⁻ + SiH3(dmae) → SiH3 + dmae⁺ (rearranged) + 2 e⁻", "eV": {"ωB97M-V": 9.44, "PBE0-D3(BJ)": 9.28, "r²SCAN-D4": 9.25, "B2GP-PLYP-D3(BJ)": 9.34, "CCSD(T)": 9.39}, "agreement": "They agree on its sign, and span 0.19 eV (2% of ωB97M-V's).", "of_which_eV": {"zero-point": -0.13, "spin–orbit": 0.0}, "dissociation_energy_of_SiH3(dmae)⁺_into_these_in_ωB97M-V_eV": 1.81}, {"dissociative attachment": "e⁻ + SiH3(dmae) → SiH3⁻ + dmae", "eV": {"ωB97M-V": 3.3, "PBE0-D3(BJ)": 3.07, "r²SCAN-D4": 2.91, "B2GP-PLYP-D3(BJ)": 3.55, "CCSD(T)": 3.42}, "agreement": "They agree on its sign, and span 0.64 eV (19% of ωB97M-V's).", "of_which_eV": {"zero-point": -0.31, "spin–orbit": 0.0}}, {"dissociative attachment": "e⁻ + SiH3(dmae) → SiH3 + dmae⁻", "eV": {"ωB97M-V": 3.02, "PBE0-D3(BJ)": 2.82, "r²SCAN-D4": 2.68, "B2GP-PLYP-D3(BJ)": 2.97, "CCSD(T)": 2.95}, "agreement": "They agree on its sign, and span 0.34 eV (11% of ωB97M-V's).", "of_which_eV": {"zero-point": -0.31, "spin–orbit": 0.0}}, {"ion pair": "e⁻ + SiH3(dmae) → SiH3⁻ + dmae⁺ (rearranged) + e⁻", "eV": {"ωB97M-V": 7.99, "PBE0-D3(BJ)": 7.97, "r²SCAN-D4": 7.98, "B2GP-PLYP-D3(BJ)": 8.1, "CCSD(T)": 8.02}, "agreement": "They agree on its sign, and span 0.13 eV (2% of ωB97M-V's).", "of_which_eV": {"zero-point": -0.18, "spin–orbit": 0.0}}]}], "notes": ["In ωB97M-V the lowest dissociative ionisation here is e⁻ + SiH3(dmae) → SiH2(dmae)⁺ (rearranged) + H + 2 e⁻, at 8.19 eV. It's the lowest in the other methods too.", "Of the thresholds given, the lowest whose ion keeps its own bonds is e⁻ + SiH3(dmae) → SiH3⁺ + dmae + 2 e⁻, at 12.72 eV.", "In ωB97M-V the lowest dissociative attachment here is e⁻ + SiH3(dmae) → SiH2(dmae)⁻ + H, at 2.62 eV. It's the lowest in the other methods too."]}, "structures": [{"species": "SiH3(dmae)", "spin": "singlet", "in_ωB97X-D3(BJ)": {"parts": [{"part": "Si", "count": 1, "Hirshfeld_charge_e": 0.33}, {"part": "H", "count": 3, "distances_Å": {"Si–H": 1.488}, "Hirshfeld_charge_e": -0.09}, {"part": "dmae", "count": 1, "distances_Å": {"Si–O": 1.657, "Si–N": 2.648}, "Hirshfeld_charge_e": -0.04}], "angles_degrees": {"H–Si–H": [105, 106, 112], "H–Si–N": [75, 77, 177], "H–Si–O": [100, 116], "N–Si–O": [77]}, "zero_point_energy_eV": 4.69, "atoms_Å": "Si 0.000 0.000 0.000; H -0.652 1.236 -0.510; H 0.456 0.153 1.407; H -1.070 -1.039 0.046; O 1.073 -0.721 -1.038; C 2.221 -0.154 -1.624; C 2.939 0.764 -0.645; N 1.992 1.740 -0.121; C 1.691 2.809 -1.061; C 2.377 2.269 1.178; H 2.894 -0.973 -1.928; H 1.941 0.394 -2.542; H 3.301 0.157 0.199; H 3.823 1.236 -1.123; H 1.337 2.395 -2.015; H 2.573 3.451 -1.262; H 0.884 3.437 -0.655; H 2.526 1.442 1.888; H 3.308 2.870 1.132; H 1.570 2.909 1.567"}}, {"species": "SiH3(dmae)⁺", "spin": "doublet", "⟨S²⟩_in_ωB97M-V": 0.75, "starts_relaxed": {"by the learned potential": 24, "by DFT": 4}, "in_ωB97X-D3(BJ)": {"parts": [{"part": "Si", "count": 1, "Hirshfeld_charge_e": 0.34, "Hirshfeld_spin": 0.78}, {"part": "H", "count": 1, "distances_Å": {"Si–H": 3.596}, "Hirshfeld_charge_e": 0.17, "Hirshfeld_spin": 0.0}, {"part": "H", "count": 2, "distances_Å": {"Si–H": 1.484}, "Hirshfeld_charge_e": -0.05, "Hirshfeld_spin": 0.06}, {"part": "dmae", "count": 1, "distances_Å": {"Si–O": 1.686, "Si–N": 4.305}, "Hirshfeld_charge_e": 0.6, "Hirshfeld_spin": 0.1}], "angles_degrees": {"H–Si–H": [88, 113, 121], "H–Si–N": [11, 99, 114], "H–Si–O": [17, 104, 107], "N–Si–O": [7]}, "zero_point_energy_eV": 4.808, "atoms_Å": "Si 0.000 0.000 0.000; H -0.156 3.217 1.599; H 0.733 -0.503 1.188; H 0.748 -0.182 -1.277; O -0.126 1.660 0.270; C -0.536 2.567 -0.736; C -0.106 3.952 -0.269; N -0.444 4.114 1.186; C -1.911 4.261 1.427; C 0.331 5.218 1.824; H -0.050 2.359 -1.705; H -1.627 2.508 -0.893; H 0.985 4.055 -0.347; H -0.588 4.762 -0.835; H -2.438 3.397 1.007; H -2.254 5.188 0.949; H -2.088 4.308 2.509; H 1.403 5.017 1.704; H 0.067 6.163 1.333; H 0.075 5.265 2.890"}}], "run_times": ["ωB97X-D3(BJ) relaxations of a neutral species, with its vibrations, and its single points in four functionals and with spin–orbit coupling, and its ions at that structure, its Hartree–Fock orbitals and its dipole in small fields, in PySCF, 3 runs (16 to 20 atoms): 694 to 1,278 s each on 8 vCPUs (AMD EPYC, Intel Xeon).", "CCSD(T) in a quadruple-zeta basis, in PySCF, 15 runs (16 to 20 atoms): 295 to 5,949 s each on 16 vCPUs (AMD EPYC, Intel Xeon).", "search over the ions' shapes, conformers and spins, with the learned potential OrbMol-v2, 4 runs (4 to 20 atoms): 14 to 144 s each on 4 vCPUs (AMD EPYC).", "ωB97X-D3(BJ) relaxations of a cation, with its vibrations, and its single points in four functionals and with spin–orbit coupling, in PySCF, 3 runs (16 to 20 atoms): 424 to 1,017 s each on 8 vCPUs (AMD EPYC, Intel Xeon).", "ωB97X-D3(BJ) relaxations of an anion, in PySCF (20 atoms): 122 s on 8 vCPUs (AMD EPYC).", "ωB97X-D3(BJ) relaxations of a cation, with a single point in ωB97M-V, in PySCF, 2 runs (16 to 20 atoms): 28 to 103 s each on 4 vCPUs (AMD EPYC).", "search over shapes, conformers and spins, with the learned potential OrbMol-v2 (19 atoms): 85 s on 4 vCPUs (AMD EPYC).", "ωB97X-D3(BJ) relaxations of an anion, with its vibrations, and its single points in four functionals and with spin–orbit coupling, in PySCF, 2 runs (16 to 19 atoms): 386 to 684 s each on 8 vCPUs (AMD EPYC).", "ωB97X-D3(BJ) relaxations of a neutral species, with its vibrations, and its single points in four functionals and with spin–orbit coupling, and its ions at that structure, its Hartree–Fock orbitals and its dipole in small fields, in PySCF, 2 runs (1 to 4 atoms): 6 to 38 s each on 4 vCPUs (AMD EPYC, Intel Xeon).", "CCSD(T) in a quadruple-zeta basis, in PySCF, 6 runs (1 to 4 atoms): 4 to 25 s each on 4 vCPUs (AMD EPYC).", "ωB97X-D3(BJ) relaxations of a cation, with its vibrations, and its single points in four functionals and with spin–orbit coupling, in PySCF, 2 runs (1 to 4 atoms): 4 to 35 s each on 4 vCPUs (AMD EPYC).", "ωB97X-D3(BJ) relaxations of an anion, with its vibrations, and its single points in four functionals and with spin–orbit coupling, in PySCF, 2 runs (1 to 4 atoms): 4 to 55 s each on 4 vCPUs (AMD EPYC)."]}